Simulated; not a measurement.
{"formula": "Sc2MgPt3", "space_group": "P4/mmm", "property": "electric field gradients and quadrupole couplings", "method": {"name": "r²SCAN", "program": "dft", "known_error": "In our tests on 74 crystals, 83 quadrupole couplings of various elements lay typically 10% from the measured ones, and within 25% four times in five, though small ones can be far off."}, "notes": ["Spin–orbit coupling is left out, which can move the gradients at and beside Pt. In our tests it moved some heavy elements' by next to nothing, and Bi's in Bi₂Se₃ by over half."], "caution": "Some of these results are doubtful; see the notes after them.", "structure": {"cell": {"a": 3.266, "c": 9.586}, "sites": [["Sc", "2g", 0, 0, 0.3265], ["Mg", "1a", 0, 0, 0], ["Pt", "1d", 0.5, 0.5, 0.5], ["Pt", "2h", 0.5, 0.5, 0.163]], "relaxed_in": "r²SCAN", "starting_structure": "a calculated one from the Alexandria database"}, "values": {"sites": null}, "ground_state": {"method": "r²SCAN", "program": "dft", "energy_above_hull_meV_per_atom": 10, "magnetic_order": "none"}, "notes_on_the_results": {"notes": ["The gradients are for atoms at rest. Vzz is the tensor's principal value of largest size, in 10²¹ V/m², and η its asymmetry. A site's number counts its element's sites in the structure's order. None is given as a value, since a gradient at Pt didn't settle.", "The gradient at Pt1 didn't settle, since its Vzz of about −2.02 changes by 0.69 on a coarser mesh of k-points.", "At Pt2, Vzz = −4.82 along c and η = 0. A coarser mesh of k-points changes it by 7%.", "By Löwdin's projections, Pt2's d orbitals hold 9.21 electrons, and dxy + dx²−y² − (dxz + dyz)/2 − dz² is +0.01, with z along the axis of Vzz. These counts move charge from anions to cations, so they compare only between sites with like neighbours, and to about 0.03 electron. A positive imbalance makes Vzz more positive, but uneven p orbitals, which aren't counted, often outweigh it.", "Vzz at other sites: Sc +0.22, Mg +0.03.", "At another element's site that isn't called unsure, a coarser mesh of k-points may change the gradient by up to a quarter, or by 0.04 × 10²¹ V/m² where it is small."]}, "run_times": {"this_property": ["r²SCAN single point with electric field gradients (6 atoms, 3,888 k-points, 800 eV cutoff): 18 s on 16 vCPUs (AMD EPYC).", "r²SCAN single point with electric field gradients (6 atoms, 1,800 k-points, 800 eV cutoff): 33 s on 4 vCPUs (AMD EPYC).", "r²SCAN single point (6 atoms, 864 k-points): 13 s on 4 vCPUs (AMD EPYC).", "Together these used 7.9 vCPU-minutes."]}}